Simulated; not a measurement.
{"material": "amorphous In₄₉Sn₃₉Si₁₂ oxide", "family": "amorphous oxide semiconductors", "design": {"base": "In", "second": "Si", "second_percent": 12, "third": "Sn", "third_percent": 39, "fourth": null, "fourth_percent": 0}, "nominal_atomic_percent": {"In": 17.79, "O": 63.7, "Si": 4.36, "Sn": 14.16}, "method": "One cell of this glass, which learned potentials quenched from the melt and DFT then relaxed. One cell's values scatter about the glass's. Springs kept the hot anions from pairing. So fast a quench leaves more disorder than a real glass has, and the composition may really crystallise or unmix. VASP then calculated the cells in r²SCAN+rVV10 at one k-point, without spin. A cell counts as relaxed if no force is over 0.15 eV/Å. A learned potential proposes how the ions follow a strain or a field, and directions in which it slides are pinned. That can leave one cell's modulus a fifth too high. The moduli are Voigt's averages, an upper bound. Neighbours are counted within 1.32 times the cation's usual distance to its three nearest anions, and their means are over the cations. The mean bond length averages each kind of bond's median. The formation energy is from the elements' crystals and molecules, whose runs had their own cutoff and k-meshes, with no correction. The electrons' responses are plain r²SCAN's. ε∞ is from our DFT code, by perturbation theory on a 3×3×3 mesh, with the cells as VASP had relaxed them. The ions' part of κ is VASP's, with Born charges from a finite field at one k-point. The spectrum is VASP's, of independent electrons on a 3×3×3 mesh, with the empty bands raised by HSE06's shift. Tauc's line is fitted where α is 30,000 to 200,000 per cm, and no gap is given where it ends well below the cells' lowest transitions. The index is at 633 nm, from our DFT code's ε∞, with that spectrum's dispersion.", "check_against_measurements": {"summary": "Against measurements on dense films and bulk glasses of oxides and oxynitrides, this method's mean error, and its root-mean-square error in a change, were: density 1% low and 5% (45 cases); Young's modulus 18% low and 21% (29 cases); index 1% high and 3% (34 cases); dielectric constant κ 3% low and 37% (76 cases); Tauc gap 13% low and 23% (31 cases, and 1 with no value). Over amorphous materials of all sorts, they were 1% high and 2% for 50 bond lengths, and 1% high and 13% for 53 coordination numbers. No formation energy or thermal conductivity was compared. Those cases had ε∞ from VASP's finite field at one k-point, so the index and κ with our DFT code's ε∞ haven't been compared with measurements.", "properties": {"density": {"bar": "met", "least_change_taken_as_resolved": "12%"}, "Young's modulus": {"bar": "missed, with an error in a change of 21% (23% among films), against a bar of 11% and 64% for predicting no change", "least_change_taken_as_resolved": "26%"}, "refractive index": {"bar": "missed, with an error in a change of 4.1% among films, against a bar of 3.5% and 19% for predicting no change", "least_change_taken_as_resolved": "7%"}, "dielectric constant κ": {"bar": "missed, with an error in a change of 37% (45% among films), against a bar of 15% and 90% for predicting no change", "least_change_taken_as_resolved": "57%"}, "mean bond length": {"bar": "missed, with an error in a change of 2.7% among films, against a bar of 2% and 22% for predicting no change", "least_change_taken_as_resolved": "4%"}, "mean coordination number": {"bar": "missed, with an error in a change of 13% (15% among films), against a bar of 10% and 69% for predicting no change", "least_change_taken_as_resolved": "17%"}}}, "atoms_in_the_cell": {"In": 18, "O": 65, "Si": 5, "Sn": 14}, "density_g_per_cm3": 6.06, "youngs_modulus_gpa": 123.965, "mean_coordination": 5.568, "mean_bond_length_angstrom": 2.071, "formation_energy_ev_per_atom": -1.935, "static_dielectric_constant": 11.935, "refractive_index": 2.023, "bulk_modulus_gpa": 103.972, "shear_modulus_gpa": 47.632, "electronic_dielectric_constant": 3.924, "hse06_gap_between_levels_at_gamma_ev": 2.664, "failures": [], "structure_from_the_learned_potential": {"cubic_cell_side_angstrom": 11.081, "positions_angstrom": {"In": [[7.221, 8.356, 2.103], [4.482, 1.24, 9.85], [7.459, 1.364, 7.487], [9.823, 1.826, 9.837], [1.477, 1.703, 7.796], [0.459, 7.648, 6.458], [6.947, 3.257, 10.476], [1.625, 4.884, 7.581], [4.034, 5.181, 10.252], [4.714, 3.514, 7.434], [9.217, 4.987, 7.965], [8.829, 0.239, 1.736], [9.818, 5.469, 4.7], [4.231, 3.128, 1.813], [1.728, 2.884, 4.736], [9.654, 3.422, 1.752], [3.602, 10.104, 6.989], [9.431, 1.272, 4.958]], "O": [[0.689, 7.904, 0.623], [6.149, 8.01, 9.647], [7.105, 8.364, 5.448], [4.777, 10.589, 8.589], [1.526, 0.923, 3.679], [10.38, 10.038, 1.532], [3.812, 3.259, 9.327], [5.472, 1.851, 0.584], [1.742, 0.37, 1.006], [0.219, 1.841, 5.812], [0.141, 5.074, 1.464], [0.551, 10.811, 7.459], [8.136, 9.687, 3.479], [2.831, 6.891, 2.966], [2.678, 0.707, 6.31], [5.539, 1.805, 6.333], [9.6, 8.656, 10.333], [6.99, 6.799, 0.782], [0.055, 11.026, 10.103], [1.959, 9.083, 5.495], [5.412, 4.532, 0.76], [5.833, 6.851, 7.348], [2.57, 9.738, 2.816], [10.998, 2.671, 0.289], [2.56, 3.287, 6.641], [0.58, 8.181, 8.526], [3.619, 8.205, 7.927], [8.994, 0.339, 8.572], [9.471, 1.742, 2.982], [4.519, 9.866, 5.188], [1.824, 5.661, 9.59], [8.109, 6.564, 8.919], [2.333, 9.599, 10.107], [6.016, 5.189, 9.378], [3.804, 1.027, 2.45], [9.333, 7.564, 1.487], [7.851, 10.933, 5.864], [10.362, 10.473, 4.737], [10.841, 5.511, 6.796], [2.379, 1.028, 9.612], [5.381, 9.295, 2.895], [8.556, 3.191, 8.759], [2.216, 6.579, 6.436], [10.241, 5.481, 9.94], [6.032, 3.526, 3.012], [10.296, 7.523, 4.703], [8.645, 4.656, 3.15], [3.822, 5.466, 7.829], [6.154, 2.12, 8.911], [2.614, 4.407, 0.75], [3.606, 7.313, 10.58], [4.518, 10.476, 0.134], [8.216, 4.574, 0.53], [8.123, 2.626, 5.764], [0.552, 3.313, 8.801], [0.57, 4.59, 4.128], [2.976, 3.771, 3.346], [6.345, 0.854, 3.571], [7.175, 10.273, 1.075], [8.248, 5.657, 6.078], [4.425, 7.139, 5.405], [6.566, 6.599, 3.444], [8.436, 1.874, 0.376], [5.686, 4.45, 5.711], [9.684, 8.7, 7.066]], "Si": [[6.47, 6.659, 8.832], [10.344, 8.66, 0.766], [2.383, 0.197, 2.477], [3.806, 6.861, 6.952], [1.627, 11.015, 10.543]], "Sn": [[3.48, 8.451, 4.011], [10.278, 9.792, 8.647], [1.064, 10.923, 5.438], [6.889, 5.156, 2.087], [5.499, 0.087, 1.729], [0.747, 4.34, 10.701], [6.457, 6.376, 5.469], [8.79, 6.505, 10.873], [1.801, 5.278, 2.602], [6.389, 10.166, 4.615], [1.689, 7.654, 10.05], [9.027, 9.017, 5.218], [4.484, 9.017, 9.854], [6.361, 2.731, 4.772]]}}, "structure_relaxed_by_dft": {"cubic_cell_side_angstrom": 11.039, "positions_angstrom": {"In": [[7.171, 8.323, 2.084], [4.454, 1.248, 9.814], [7.421, 1.35, 7.466], [9.772, 1.782, 9.823], [1.447, 1.705, 7.748], [0.467, 7.604, 6.43], [6.922, 3.245, 10.435], [1.628, 4.866, 7.559], [4.028, 5.173, 10.207], [4.688, 3.485, 7.398], [9.19, 4.94, 7.937], [8.786, 0.222, 1.761], [9.777, 5.418, 4.694], [4.205, 3.126, 1.803], [1.731, 2.868, 4.714], [9.62, 3.408, 1.757], [3.568, 10.07, 6.984], [9.392, 1.267, 4.955]], "O": [[0.701, 7.844, 0.643], [6.161, 8.019, 9.595], [7.086, 8.33, 5.421], [4.783, 10.565, 8.556], [1.508, 0.932, 3.658], [10.36, 10.003, 1.542], [3.776, 3.252, 9.306], [5.462, 1.858, 0.58], [1.752, 0.405, 0.988], [0.211, 1.842, 5.804], [0.113, 5.059, 1.449], [0.548, 10.752, 7.43], [8.102, 9.661, 3.452], [2.78, 6.872, 2.974], [2.667, 0.712, 6.271], [5.509, 1.781, 6.274], [9.57, 8.595, 10.312], [6.954, 6.779, 0.749], [0.036, 10.973, 10.069], [1.96, 9.042, 5.469], [5.38, 4.535, 0.754], [5.784, 6.839, 7.317], [2.552, 9.703, 2.796], [10.964, 2.64, 0.295], [2.564, 3.276, 6.61], [0.576, 8.135, 8.501], [3.602, 8.177, 7.925], [8.93, 0.302, 8.551], [9.433, 1.737, 2.985], [4.508, 9.835, 5.197], [1.82, 5.646, 9.563], [8.099, 6.558, 8.853], [2.325, 9.57, 10.064], [6.025, 5.18, 9.342], [3.8, 1.035, 2.467], [9.292, 7.521, 1.51], [7.818, 10.904, 5.857], [10.319, 10.426, 4.706], [10.802, 5.473, 6.753], [2.358, 1.027, 9.543], [5.346, 9.261, 2.893], [8.521, 3.147, 8.729], [2.23, 6.55, 6.418], [10.201, 5.455, 9.888], [6.007, 3.511, 2.985], [10.272, 7.469, 4.658], [8.586, 4.619, 3.158], [3.821, 5.44, 7.826], [6.104, 2.141, 8.85], [2.586, 4.387, 0.752], [3.619, 7.298, 10.57], [4.481, 10.447, 0.152], [8.2, 4.562, 0.522], [8.106, 2.647, 5.761], [0.527, 3.308, 8.757], [0.548, 4.537, 4.091], [2.98, 3.782, 3.346], [6.354, 0.857, 3.544], [7.142, 10.225, 1.036], [8.211, 5.644, 6.067], [4.414, 7.116, 5.375], [6.531, 6.579, 3.412], [8.386, 1.858, 0.39], [5.672, 4.435, 5.69], [9.64, 8.652, 7.023]], "Si": [[6.462, 6.654, 8.789], [10.317, 8.61, 0.799], [2.373, 0.209, 2.464], [3.826, 6.837, 6.941], [1.611, 10.984, 10.494]], "Sn": [[3.478, 8.43, 3.989], [10.226, 9.733, 8.608], [1.059, 10.873, 5.405], [6.869, 5.136, 2.062], [5.489, 0.102, 1.724], [0.734, 4.313, 10.654], [6.431, 6.354, 5.433], [8.762, 6.501, 10.815], [1.774, 5.255, 2.584], [6.365, 10.141, 4.614], [1.7, 7.628, 10.022], [9.006, 8.957, 5.167], [4.487, 9.0, 9.826], [6.361, 2.733, 4.745]]}}, "run_times": ["r²SCAN response to a field in our DFT code, 4 runs (99 to 102 atoms): 26 to 32 s each on one H100."]}